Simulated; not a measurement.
{"material": "amorphous In₄₉Sn₃₉Si₁₂ oxide", "nominal_atomic_percent": {"In": 17.79, "O": 63.7, "Si": 4.36, "Sn": 14.16}, "how_its_cells_were_made": "The learned potential PET-MAD-S 1.6 cooled 6 melts of about 101 atoms (starting temperature 3600 to 4000 K) at 78 to 87 K/ps, with its pressure corrected to DFT's, to 45% of their starting temperature, and then to 300 K in a few ps. VASP, in r²SCAN+rVV10 without spin, then relaxed each glass's atoms and volume at 0 K. Springs kept the hot anions from pairing. So fast a quench leaves more disorder than a real glass has, and the composition may really crystallise or unmix.", "cell": "Number 5 of 6. One cell's values scatter about the glass's.", "atoms_in_the_cell": {"In": 18, "O": 63, "Si": 4, "Sn": 14}, "structure": {"method": "A learned potential's quench, last relaxed in r²SCAN+rVV10 by our DFT code.", "cubic_cell_side_angstrom": 10.802, "positions_angstrom": {"In": [[3.09, 3.16, 4.43], [8.41, 10.59, 5.44], [9.15, 2.69, 2.85], [1.06, 0.66, 2.37], [4.24, 7.89, 4.47], [1.49, 5.67, 5.26], [7.96, 8.05, 9.58], [9.54, 5.84, 3.42], [6.69, 7.85, 1.88], [2.69, 8.2, 7.51], [4.49, 0.02, 0.34], [2.92, 4.65, 9.57], [0.11, 2.44, 5.43], [1.35, 7.27, 2.03], [10.66, 3.31, 8.85], [10.16, 0.19, 8.33], [5.67, 2.45, 9.22], [4.82, 5.62, 7.12]], "O": [[1.72, 3.75, 5.92], [5.36, 0.54, 2.37], [1.89, 2.68, 9.3], [3.92, 0.95, 9.17], [0.23, 8.66, 0.93], [1.79, 1.31, 4.28], [4.02, 10.01, 4.15], [8.12, 5.9, 4.99], [9.95, 0.41, 1.48], [4.47, 3.55, 2.76], [6.92, 5.91, 7.62], [5.06, 4.21, 5.5], [1.25, 0.16, 9.34], [2.19, 4.37, 0.77], [0.93, 8.31, 8.72], [9.39, 4.85, 7.9], [8.94, 7.68, 7.72], [2.45, 4.9, 3.51], [4.27, 1.68, 5.23], [9.54, 6.63, 10.12], [7.75, 1.98, 1.41], [0.18, 5.53, 1.86], [9.38, 1.31, 4.4], [5.08, 8.79, 0.88], [8.75, 7.48, 2.35], [2.45, 10.58, 1.05], [7.11, 9.49, 6.78], [6.09, 1.28, 7.46], [4.45, 5.61, 0.2], [8.24, 4.6, 2.05], [3.69, 6.61, 8.6], [7.77, 9.72, 1.31], [5.0, 2.29, 0.37], [9.04, 9.8, 9.67], [7.04, 6.68, 0.13], [2.43, 7.44, 0.22], [10.29, 2.03, 7.3], [3.49, 9.23, 9.47], [7.45, 4.04, 9.46], [2.18, 1.12, 7.13], [4.5, 3.94, 8.38], [1.95, 9.19, 5.7], [0.45, 7.09, 3.96], [7.4, 3.44, 6.78], [3.23, 6.72, 5.96], [9.26, 1.66, 9.6], [5.95, 8.35, 8.97], [10.22, 10.2, 6.45], [0.16, 9.74, 3.5], [4.19, 9.69, 6.84], [1.08, 5.15, 8.69], [0.46, 2.75, 2.07], [10.09, 4.0, 4.26], [6.16, 8.93, 3.62], [0.41, 6.99, 6.48], [10.25, 4.0, 0.02], [5.66, 6.08, 2.81], [6.38, 0.3, 9.9], [6.54, 0.51, 4.69], [6.89, 3.11, 3.92], [5.81, 6.92, 5.52], [3.3, 7.25, 2.76], [8.83, 8.56, 4.88]], "Si": [[2.37, 1.25, 8.73], [0.63, 4.12, 1.19], [7.8, 4.54, 7.89], [5.56, 10.43, 3.71]], "Sn": [[5.68, 10.16, 8.09], [3.78, 5.34, 2.05], [6.08, 2.33, 5.75], [8.32, 0.49, 0.08], [10.57, 6.61, 8.37], [5.95, 2.45, 2.08], [8.46, 5.17, 0.15], [0.06, 8.66, 5.28], [6.44, 5.13, 4.33], [2.97, 0.14, 5.64], [4.42, 7.55, 10.27], [9.56, 9.3, 2.12], [7.63, 7.53, 6.24], [1.66, 9.24, 10.41]]}}, "density": {"method": "The volume that VASP's r²SCAN+rVV10 gave after the learned potential's quench.", "known_error": "It was 4% from the measured density (root mean square) in 45 oxide glasses and dense films.", "g_per_cm3": 6.39}, "thermal_conductivity": {"method": "Calculated by the harmonic theory of Allen and Feldman, in r²SCAN+rVV10 without spin, by our plane-wave PAW DFT code. That relaxed the cell's atoms again at its volume, to 0.003 eV/Å, and found its force constants by perturbation theory, at 500 eV and Γ. They were interpolated to 4×4×4 wavevectors, with the long-ranged forces of the Born charges. A mode's diffusivity sums its couplings to the others by the heat flux, and we gave that sum's delta function a Gaussian's standard deviation of 1.1 meV, which is four spacings of the lower half of the modes. The modes have Bose–Einstein statistics, and the structure is frozen at every temperature. Anharmonicity, the long free paths of sound waves, any electrons' heat and a film's interfaces are left out.", "known_error": "It usually reads low, and it failed its check on films. For about 55 bulk oxide glasses at room temperature, it gave a median 0.8 of the measured value, and 0.65 to 1.1 for eight in ten. About a quarter of those were measured as diffusivities, which we multiplied by our own heat capacities. For 19 oxide and nitride films the median was 0.8 too, but that range was 0.5 to 1.6, and it predicted the changes between one laboratory's films no better than assuming none. In–Zn and In–Ga–Zn oxides read 0.45 to 0.75, and no oxide of Hf or Zr could be checked. Other temperatures are nearly unchecked, and the cold values can be much lower still, as Si₃N₄'s was at 100 K.", "at_300_k_w_per_m_k": 0.759, "along_x_y_and_z_at_300_k_w_per_m_k": [0.731, 0.792, 0.755], "by_temperature_w_per_m_k": {"100 K": 0.425, "150 K": 0.559, "200 K": 0.651, "250 K": 0.715, "300 K": 0.759, "400 K": 0.813, "500 K": 0.843, "600 K": 0.861}}, "dielectric_response": {"method": "Perturbation theory in r²SCAN+rVV10 by our DFT code, on a shifted 2×2×2 mesh, with the ions' part from the harmonic modes at Γ. One soft mode can dominate that part in a cell.", "known_error": "These weren't themselves checked against measurements. In 356 oxide cells both constants were a median 2% above those of a method in VASP, whose static constant erred by about 25% against measured oxides. That one was 1.6 to 1.8 times too high for five of nine films with much La or Zr, and only 0.4 to 0.6 of the four highest measured constants, those of Nb₂O₅, SrTa₂O₆, LaLuO₃ and a bismuth borate.", "electronic_dielectric_constant": 4.14, "static_dielectric_constant": 13.3, "mean_born_charges_e": {"In": 3.33, "O": -2.07, "Si": 3.37, "Sn": 4.06}}, "run_times": ["r²SCAN+rVV10 relaxation, perturbation theory with a field and Allen–Feldman sums in our DFT code (99 atoms): 695 s on 16 vCPUs (AMD EPYC)."]}